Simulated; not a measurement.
{"formula": "Ca2NiZn", "space_group": "R3m", "property": "plasma frequency and Fermi velocity", "method": {"name": "r²SCAN+rVV10", "program": "The DFT code and BoltzTraP2 26.3.1", "known_error": "In our tests on 28 metals, its plasma frequencies missed the measured ones by 13% in the median and were mostly too high, most of all in the magnets Fe and FeSn, at 1.7 and 2.6 times the measured."}, "notes": ["BoltzTraP2 interpolated the bands from 512 irreducible k-points. The sums over the Fermi surface are at 300 K, without spin–orbit coupling. The plasma frequency is Drude's, unscreened. All electrons are taken to have one mean free path λ, which isn't calculated. Correlations that make electrons heavier are left out."], "structure": {"cell": {"a": 4.107, "c": 21.632}, "sites": [["Ca", "3a", 0, 0, 0], ["Ca", "3a", 0, 0, 0.1754], ["Ni", "3a", 0, 0, 0.4206], ["Zn", "3a", 0, 0, 0.7545]], "relaxed_in": "r²SCAN+rVV10", "starting_structure": "a calculated one from the Alexandria database"}, "values": {"plasma_frequency_eV": 4.44, "rms_fermi_velocity_1e5_m_per_s": 5.78, "resistivity_times_mean_free_path_1e-16_ohm_m2": 15.2, "lowest_plasma_frequency_eV": 4.35, "highest_plasma_frequency_eV": 4.47, "resistivity_times_mean_free_path_along_best_axis_1e-16_ohm_m2": 14.9, "resistivity_times_mean_free_path_along_worst_axis_1e-16_ohm_m2": 15.9}, "ground_state": {"method": "r²SCAN+rVV10", "program": "dft", "energy_above_hull_meV_per_atom": 15, "magnetic_order": "none"}, "notes_on_the_results": {"notes": ["The plasma frequency is 4.47 eV in the ab plane and 4.35 along c, with a root mean square of 4.44. On their own k-mesh, these sums have 0.59 states per eV and atom at the Fermi level.", "The resistivity times λ is 14.9 × 10⁻¹⁶ Ω m² in the ab plane and 15.9 along c, with a harmonic mean of 15.2."]}, "run_times": {"this_property": ["r²SCAN+rVV10 single point with band energies, 2 runs (4 atoms, 500 k-points): 20 s (bands at 98 k-points) and 22 s (bands at 213 k-points) on 4 vCPUs (Intel Xeon).", "r²SCAN+rVV10 single point with band energies, 3 runs (4 atoms, 500 k-points): from 5 s to 13 s (both of those: bands at 320 k-points) on 16 vCPUs, summing to 23 s.", "BoltzTraP2, band interpolation and Boltzmann transport, 3 runs (4 atoms, 3 bands): from 5 s (98 irreducible k-points) to 6 s (512 irreducible k-points) on 4 vCPUs (AMD EPYC), summing to 17 s.", "Together these used 10 vCPU-minutes."]}}